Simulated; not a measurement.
{"formula": "NiAuZn2", "space_group": "I4/mmm", "property": "plasma frequency and Fermi velocity", "method": {"name": "r²SCAN", "program": "The DFT code and BoltzTraP2 26.3.1", "known_error": "In our tests on 28 metals, its plasma frequencies missed the measured ones by 13% in the median and were mostly too high, most of all in the magnets Fe and FeSn, at 1.7 and 2.6 times the measured."}, "notes": ["BoltzTraP2 interpolated the bands from 851 irreducible k-points. The sums over the Fermi surface are at 300 K, without spin–orbit coupling. The plasma frequency is Drude's, unscreened. All electrons are taken to have one mean free path λ, which isn't calculated. Correlations that make electrons heavier are left out."], "structure": {"cell": {"a": 3.832, "c": 7.389}, "sites": [["Ni", "2a", 0, 0, 0], ["Au", "2b", 0, 0, 0.5], ["Zn", "4d", 0, 0.5, 0.25]], "relaxed_in": "r²SCAN", "starting_structure": "a calculated one from the Alexandria database"}, "values": {"plasma_frequency_eV": 7.28, "rms_fermi_velocity_1e5_m_per_s": 9.42, "resistivity_times_mean_free_path_1e-16_ohm_m2": 9.64, "lowest_plasma_frequency_eV": 6.28, "highest_plasma_frequency_eV": 8.94, "resistivity_times_mean_free_path_along_best_axis_1e-16_ohm_m2": 6.6, "resistivity_times_mean_free_path_along_worst_axis_1e-16_ohm_m2": 12.5}, "ground_state": {"method": "r²SCAN", "program": "dft", "energy_above_hull_meV_per_atom": 36, "magnetic_order": "none"}, "notes_on_the_results": {"notes": ["The plasma frequency is 6.28 eV in the ab plane and 8.94 along c, with a root mean square of 7.28. On their own k-mesh, these sums have 0.31 states per eV and atom at the Fermi level.", "The resistivity times λ is 12.5 × 10⁻¹⁶ Ω m² in the ab plane and 6.60 along c, with a harmonic mean of 9.64."]}, "run_times": {"this_property": ["r²SCAN single point with band energies, 5 runs (4 atoms, 800 k-points): from 8 s (bands at 163 k-points) to 21 s (bands at 851 k-points) on 4 vCPUs (AMD EPYC), summing to 74 s.", "BoltzTraP2, band interpolation and Boltzmann transport, 3 runs (4 atoms, 3 bands): from 7 s (163 irreducible k-points) to 11 s (851 irreducible k-points) on 4 vCPUs (AMD EPYC), summing to 25 s.", "Together these used 6.6 vCPU-minutes."]}}